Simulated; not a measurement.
{"formula": "Ti6C4P", "space_group": "Cmcm", "property": "relaxed structure and formation energy", "method": {"name": "r²SCAN", "program": "dft", "known_error": "On alloys and other crystals with few anions or none in our tests, it missed measured formation enthalpies by 0.05 eV per atom and volumes by 1.5% on average. Its competing phases and elements may have used any of our builds. Put on one zero, their energies agreed within 0.13 meV per atom in nine of ten, but about one magnetic run in fifty ended in another state."}, "notes": ["A learned potential took the relaxation's first steps, and DFT finished it. No distortion of lower symmetry was looked for, except any that an order of spins or orbitals brings, so the crystal may be unstable against one.", "The hull is built from a list of measured and predicted phases of these elements, in the same method. Most of those were relaxed by a learned potential and then loosely by DFT, which in a few left the potential's cell as it was.", "In our tests the cohesive energies of 22 transition metals missed by 0.4 eV per atom on average, and a compound carries its elements' errors in proportion.", "The states at the Fermi level are averaged over about 0.1 eV.", "A label such as Ti1 counts that element's sites, in the structure's order.", "The formation energy is relative to ω-Ti (lower in r²SCAN than its usual form), graphite and black P (measured enthalpies usually start from red P or else from white P, which lies higher).", "Our list of phases has no other structure of this formula, so none was compared."], "structure": {"cell": {"a": 3.144, "b": 10.198, "c": 15.937}, "sites": [["Ti", "4a", 0, 0, 0], ["Ti", "4c", 0, 0.156, 0.25], ["Ti", "8f", 0, 0.2742, 0.5782], ["Ti", "8f", 0, 0.4622, 0.1525], ["C", "8f", 0, 0.0911, 0.124], ["C", "8f", 0, 0.3614, 0.0409], ["P", "4c", 0, 0.8378, 0.25]], "relaxed_in": "r²SCAN", "before_relaxation": {"source": "a calculated one from the Alexandria database", "space_group": "Cmcm", "cell": {"a": 3.149, "b": 10.221, "c": 15.989}, "sites": [["Ti", "4a", 0, 0, 0], ["Ti", "4c", 0, 0.157, 0.25], ["Ti", "8f", 0, 0.2737, 0.5783], ["Ti", "8f", 0, 0.4627, 0.1526], ["C", "8f", 0, 0.092, 0.1239], ["C", "8f", 0, 0.3619, 0.041], ["P", "4c", 0, 0.8388, 0.25]]}}, "values": {"formation_energy_eV_per_atom": -1.081, "energy_above_hull_meV_per_atom": 0, "cohesive_energy_eV_per_atom": 6.71, "band_gap_eV": 0.0, "states_at_fermi_level_per_eV_per_atom": 0.21, "unenhanced_sommerfeld_coefficient_mJ_per_K2_per_mol_of_atoms": 0.5, "density_g_per_cm3": 4.76, "volume_Å3_per_atom": 11.61, "magnetic_order": "none", "dimensions_of_bonding": 3, "is_polar": false, "nearest_neighbours_Å": {"Ti–C": 2.05, "Ti–P": 2.43}, "neighbours": {"Ti1": "6 C (2 at 2.18 and 4 at 2.21 Å) and 12 Ti at 2.92 to 3.14 Å [TiC₆ octahedron]", "Ti2": "2 C at 2.11 Å (143° apart), 2 P at 2.43 Å and 12 Ti at 2.96 to 3.49 Å [1 more P at 3.24 Å]", "Ti3": "5 C (1 at 2.10, 2 at 2.18 and 2 at 2.21 Å), 12 Ti at 2.94 to 3.24 Å and 1 P at 2.97 Å [TiC₅P octahedron, uneven bonds, angles 86 to 92°]", "Ti4": "3 C (1 at 2.05 and 2 at 2.10 Å), 2 P at 2.55 Å and 11 Ti at 2.92 to 3.49 Å", "C1 and C2": "6 Ti at 2.05 to 2.21 Å", "P": "8 Ti (2 at 2.43, 4 at 2.55 and 2 at 2.97 Å)"}, "lowest_mixture_of_other_formulas": [{"formula": "TiC", "space_group": "Fm-3m", "share_of_atoms": 0.545, "formation_energy_eV_per_atom": -0.98, "structure_is_from": "the Materials Project"}, {"formula": "Ti3CP", "space_group": "Cmcm", "share_of_atoms": 0.455, "formation_energy_eV_per_atom": -1.151, "structure_is_from": "Alexandria"}], "energy_above_that_mixture_meV_per_atom": -23}, "notes_on_the_results": {"notes": ["Through its 2 to 6 C and 0 to 2 P, each Ti shares edges with 6 to 12 Ti, and corners with 6 to 12 Ti (Ti–C/P–Ti 81 to 179°).", "The relaxed crystal is itself among the listed phases, one from Alexandria.", "No lower state came from starting with parallel spins."]}, "run_times": {"relaxation_and_ground_state": ["The learned potential PET-MAD, first guess at the structure, which DFT may not use (22 atoms): 16 s on 4 vCPUs (AMD EPYC).", "r²SCAN single point, 2 runs (22 atoms): 25 s (40 k-points, spin-polarised) and 27 s (160 k-points, light settings) on 4 vCPUs (AMD EPYC).", "r²SCAN single point, 3 runs (22 atoms): from 14 s (160 k-points, spin-polarised, light settings) to 19 s (384 k-points) on 16 vCPUs, summing to 49 s.", "r²SCAN relaxation (22 atoms, 160 k-points, 6 steps): 21 s on 16 vCPUs (AMD EPYC).", "r²SCAN single point with band energies (22 atoms, 216 k-points, bands at 188 k-points): 30 s on 16 vCPUs (AMD EPYC).", "Together these used 31 vCPU-minutes."]}}